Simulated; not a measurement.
{"film": "amorphous In–Ga–Zn oxide (In:Ga:Zn = 4:1:1)", "defect": "one H in an oxygen vacancy", "series": "Single H atoms in oxygen vacancies in amorphous In–Ga–Zn oxide (In:Ga:Zn = 4:1:1), from site to site", "method": "Plane-wave PAW DFT in our DFT code, at the one k-point (¼, ¼, ¼) and at the film's own fixed lattice. r²SCAN found the structures, with the middle of a smooth cutoff at 330 eV in the searches and then at 540 eV. HSE06, DD-PBE0 and HISS are single points at those structures, at 510 eV. DD-PBE0 has 1/ε∞ = 0.257 of exact exchange, by the film's calculated ε∞, and HISS is a double range-separated hybrid. An even number of electrons was relaxed without spin, and then tested for a lower magnetic state in r²SCAN, but in the hybrids only at saddles with a narrow gap. \"HSE06, relaxed\" is no single point, but has each structure converged again in HSE06. At each charge DFT relaxed starting structures about the site, and for a full shell that stayed there a learned potential proposed more. The lowest form at the site was taken, which needn't be the lowest in the cell. Where hops were searched, it then settled, step by step, into any lower minimum that it reaches with its electrons kept, either over less than 0.2 eV or, if that minimum is no hop away, by a way no higher than its lowest hop. Values are for the settled form unless they say otherwise. Only forms with the H on metal were searched, and a hydroxyl beside trapped electrons may lie lower. Further electrons count as the defect's if a metal within 4.2 Å of the H has a good share of them, so their trap may be a new bond beside it. Some starts at −1 moved metals or an O by 1 to 3 Å to make room for one, and how fast such a form arises is unknown. The learned potential followed up only the first round of those starts, and only where that gave a new or lower form. A formation energy has the Fermi level at the conduction edge, counts O from ½O₂ and H from ½H₂ at rest, and has Kumagai and Oba's correction for a charge's images. A level (q/q′) is the Fermi level at which those charges tie. Levels are counted from the same method's conduction edge in the perfect cell, with its atoms at rest, so a negative one is in the gap and a positive one in the band. That edge is at Γ, from a 2×2×2 mesh. Electrons that spread over more than a quarter of the atoms are the band's, and give no value. Atoms' shares and charges, lengths and harmonic wavenumbers are r²SCAN's. A free energy adds the ideal gas and three modes for each atom that comes or goes, and no other change in the film's vibrations or edges. To see whether the glass itself had relaxed, each full shell's form was undone, with any missing O put back in the best of up to 25 holes. A form one hop away wasn't, and may include such a gain. It's the end of one of the lowest few hops, and others may end lower. In, Ga and Zn count as bonded to O within 2.65, 2.35 and 2.5 Å, and to H within 2.45, 2.2 and 2.25. A bond to O is broken or made if it passes that by 0.15 Å on both sides. Coordinates are in Å from the O, the vacant site, the H or the middle of two H.", "film's_making": "The film is modelled by 7 cubic, periodic and stoichiometric cells of 174 atoms, with no surface and no hydrogen of their own. A learned potential cooled each from a melt, at 10 K/ps from 1,900 to 700 K, at no pressure. 1 more of this film's cells was dropped for beginning to crystallise. r²SCAN relaxed the cells to zero pressure, though a cube keeps a shear stress of about 1 GPa, and aged them: it put a vacancy (neutral, and +2) or a proton at each O, or a hydride beside each metal atom, relaxed, undid that and relaxed again, and kept any form that was over 0.04 eV lower with no O–O or metal–metal bond. A wider search can still find lower ones. A sputtered or ALD film isn't made so, and its structure may differ.", "known_errors": "At 34 sites r²SCAN's search was repeated with twice the effort and another seed. Of their 60 forms, 49 kept their energy within 0.05 eV. Seven came out lower, by up to 0.4 eV (about 30% of r²SCAN's gap), and four higher, by up to 0.75. Forms in five compositions were relaxed again in cells eight times as large, in r²SCAN at the lower cutoff and with no new search. Some bare vacancies then gave their electrons to the band, and fell by 0.4 to 1.5 eV (30% of r²SCAN's gap or more), so the small cell can hold forms that a film wouldn't. They were all three neutral ones whose filled level lay within 0.3 eV of the conduction edge, three of 13 from there to 0.7, and seven of nine at +1 within 0.6, but none of 13 deeper forms. With electrons kept at the defect, 39 levels moved by 0.05 eV (root mean square; 4% of that gap), and 81 formation energies by 0.06, but 20 others, in which more than five atoms move over 0.5 Å, by 0.18 (15%). At the same structures, 16 r²SCAN levels differed in VASP by 0.04 eV, and 40 formation energies by 0.07 (root mean squares; 3 and 5% of the gap). From each method's conduction edge, 29 levels lay on average 0.57 eV higher in r²SCAN than in the RPA with G₀W₀'s edge, and 0.40 higher in HSE06 (19 and 14% of G₀W₀'s gap). DD-PBE0's and HISS's differed from the RPA's by 2 and 5% of it (root mean squares), though their gaps are 17% wider. Those tests were made before starts that rearrange the film were added at −1. With about twice the starts, that form's energy then stayed within 0.05 eV at 11 of 16 sites, fell at two, by up to 0.7 eV (about half of r²SCAN's gap), and rose at three, by up to 0.5. In cells eight times as large, 20 forms with two electrons trapped beside one H were relaxed again too. Five of the nine whose filled level lay over r²SCAN's conduction edge or within 0.3 eV of it gave them to the band, but none of 11 deeper ones. With their electrons kept, their levels moved by 0.05 eV (root mean square; 3% of r²SCAN's gap). ", "lab_check": "We found no measured thermodynamic level or formation energy of this defect in an amorphous film, so those and their trends with composition are unchecked. In crystalline ZnO, r²SCAN makes H on an O site a shallow donor, as is observed. Five of hydrogen's harmonic wavenumbers in crystalline ZnO and In₂O₃ were 5.3% from measured ones in r²SCAN (root mean square, with the stretches' anharmonicity taken out), which just misses our bar of 5%. This defect's two were 8% low and 5% high. HSE06's gap of amorphous InGaZnO₄ is 21% under measured ones, and DD-PBE0's and HISS's are 8 to 9% over.", "cell": {"atoms": "In48 Ga12 Zn12 O102", "side_Å": 13.17, "film's_density_g/cm³": 6.37}, "site": "cell 5, site 151 (In2Ga), an O that was chosen at random, apart from its cell's others", "that_O_in_the_perfect_film": {"its_metals_(and_how_many_O_each_has)": "Ga at 1.82 Å (4 O), In at 2.11 Å (5 O), In at 2.17 Å (6 O)", "Bader_charge_e": -1.31, "electron's_potential_energy_over_the_mean_at_O_eV": 0.29, "atoms_within_3.5_Å_xyz": "O 0.00 0.00 0.00; Ga -1.81 -0.06 -0.23; In 0.97 -1.81 0.49; In 0.86 1.42 1.41; O 1.98 -0.48 1.68; O -2.15 1.58 -1.06; O -2.54 0.01 1.46; O 2.09 -1.58 -1.33; O -2.32 -1.47 -1.29; O -0.12 3.13 0.42; O 1.19 1.86 -2.29; O -0.77 -2.96 1.03; In 1.80 -0.07 -2.70; O -0.65 1.61 2.86"}, "cell's_gap_eV": {"r²SCAN": 1.22, "HSE06": 2.22, "DD-PBE0": 2.98, "HISS": 3.11, "HSE06, relaxed": 2.3}, "calculated_static_permittivity_in_the_correction": 14.0, "charges": [{"charge": "+1", "starting_structures": "26", "hydrogen_is": "H on metal", "hydrogen": [{"nearest_O_Å": 2.499, "its_metals": "Ga at 1.59 Å (3 O), In at 2.40 Å (5 O)", "Bader_charge_e": -0.46}], "from_the_chosen_site_Å": 0.13, "film's_change": {"furthest_move": "O by 0.59 Å", "move_over_0.5_Å": "1 O and 1 In", "bonds_broken": "1 In–O", "bonds_made": "1 In–O"}, "atoms_within_3.5_Å_xyz": "H 0.00 0.00 0.00; Ga -1.57 -0.07 -0.26; In 1.03 1.58 1.47; O 1.87 -0.38 1.62; In 1.36 -2.16 0.73; O -1.99 1.56 -1.09; O -2.38 -0.01 1.40; O -2.14 -1.44 -1.34; O 2.13 -1.60 -1.22; O 1.24 1.71 -2.20; O 0.01 3.12 0.38; O -0.60 -2.98 0.95; O -0.55 1.63 2.84; In 1.90 -0.21 -2.80", "H's_wavenumbers_cm⁻¹": [1786, 674, 635], "formation_energy_eV": {"r²SCAN": 2.7, "HSE06": 2.75, "DD-PBE0": 3.09, "HISS": 3.38, "HSE06, relaxed": 2.79}, "of_which_the_images'_correction_in_r²SCAN_eV": 0.08, "to_add_for_a_free_energy_eV": {"for its O, against 0.2 bar of O₂": {"100 °C": -0.39}, "for its H, against 0.05 bar of H₂": {"100 °C": 0.31}, "note": "Those two gases can't be in equilibrium together. In H₂, water sets a far lower potential for O, which wasn't calculated."}}, {"charge": "0", "starting_structures": "6, of which 5 gave electrons to the conduction band", "hydrogen_is": "H on metal", "hydrogen": [{"nearest_O_Å": 2.515, "its_metals": "Ga at 1.58 Å (3 O)", "Bader_charge_e": -0.45}], "trapped_electrons": {"of_the_highest_filled_level": "Ga with 3 O has 33% (and gains 0.49 e), Zn with 3 O has 4% (and gains 0.07 e)", "closest_of_those_metals": "Ga–Zn at 4.00 Å, against 3.40 in the perfect film"}, "from_the_chosen_site_Å": 0.13, "film's_change": {"furthest_move": "O by 2.94 Å", "move_over_0.5_Å": "4 O, 2 In, 2 Ga and 1 Zn", "bonds_broken": "3 In–O, 4 Ga–O and 1 Zn–O", "bonds_made": "6 In–O and 1 Ga–O"}, "trapped_electrons'_Kohn–Sham_level_eV": {"r²SCAN": 0.2, "HSE06": -0.11, "DD-PBE0": -0.78, "HISS": -0.52, "HSE06, relaxed": -0.3}, "formation_energy_eV": {"r²SCAN": 6.0, "HSE06": 5.95, "DD-PBE0": 5.96, "HISS": 6.12, "HSE06, relaxed": 5.93}}, {"charge": "−1", "starting_structures": "91, of which 75 gave electrons to the conduction band and 1 trapped their charge elsewhere in the film", "hydrogen_is": "H on metal", "hydrogen": [{"nearest_O_Å": 2.551, "its_metals": "Ga at 1.59 Å (3 O), In at 2.34 Å (5 O)", "Bader_charge_e": -0.46}], "trapped_electrons": {"of_the_highest_filled_level": "Ga with 3 O has 18% (and gains 0.69 e), Ga with 3 O has 16% (and gains 0.57 e)", "closest_of_those_metals": "Ga–Ga at 2.52 Å, against 3.14 in the perfect film"}, "from_the_chosen_site_Å": 0.34, "film's_change": {"furthest_move": "O by 2.92 Å", "move_over_0.5_Å": "3 O, 1 In and 1 Zn", "bonds_broken": "3 In–O, 3 Ga–O and 1 Zn–O", "bonds_made": "5 In–O"}, "atoms_within_3.5_Å_xyz": "H 0.00 0.00 0.00; Ga -1.58 0.06 -0.23; In 1.29 -1.78 0.80; O 1.92 -0.01 1.68; O 2.21 -1.25 -1.11; O -2.36 0.34 1.42; In 1.08 1.95 1.67; O -2.00 1.52 -1.25; O -2.24 -1.34 -1.22; O -0.60 -2.70 1.07; O 1.30 2.03 -2.09; In 1.94 0.12 -2.69; O -0.50 1.74 2.98", "H's_wavenumbers_cm⁻¹": [1794, 685, 622], "trapped_electrons'_Kohn–Sham_level_eV": {"r²SCAN": -0.64, "HSE06": -1.3, "DD-PBE0": -2.03, "HISS": -1.93}, "formation_energy_eV": {"r²SCAN": 5.92, "HSE06": 5.69, "DD-PBE0": 5.36, "HISS": 5.57}, "of_which_the_images'_correction_in_r²SCAN_eV": 0.1, "to_add_for_a_free_energy_eV": {"for its O, against 0.2 bar of O₂": {"100 °C": -0.39}, "for its H, against 0.05 bar of H₂": {"100 °C": 0.31}, "note": "Those two gases can't be in equilibrium together. In H₂, water sets a far lower potential for O, which wasn't calculated."}}], "level_(+1/−1)_from_the_conduction_edge_eV": {"r²SCAN": 1.61, "HSE06": 1.47, "DD-PBE0": 1.13, "HISS": 1.09}, "stable_charge_at_the_conduction_edge,_before_any_hop": {"r²SCAN": "+1", "HSE06": "+1", "DD-PBE0": "+1", "HISS": "+1"}, "those_methods_agree_on_it": true, "formation_energy_of_this_site's_vacancy_with_no_H,_before_any_settling_elsewhere,_by_charge_eV": {"+2": {"r²SCAN": 2.44, "HSE06": 2.64, "DD-PBE0": 3.32, "HISS": 3.78, "HSE06, relaxed": 2.71}, "0": {"r²SCAN": 3.71, "HSE06": 3.48, "DD-PBE0": 3.5, "HISS": 3.83, "HSE06, relaxed": 3.48}}, "energy_of_filling_it_from_H₂,_for_each_H,_with_electrons_at_the_conduction_edge_eV": {"from charge 0 to +1": {"r²SCAN": -1.01, "HSE06": -0.72, "DD-PBE0": -0.41, "HISS": -0.45, "HSE06, relaxed": -0.69}, "from charge +2 to +1": {"r²SCAN": 0.27, "HSE06": 0.12, "DD-PBE0": -0.23, "HISS": -0.4, "HSE06, relaxed": 0.07}}, "notes": ["At charge 0, in r²SCAN, HSE06, HISS and relaxed HSE06, the highest filled level lies over the conduction edge or within 0.6 eV of it, so in a larger cell the band may take its electrons.", "At charge −1, relaxing in HSE06 led to another structure, with a move of 0.7 Å, so that has no value.", "At charge −1, a start whose charge was trapped further off, and so doesn't count as this defect's, lay 0.2 eV lower in the search.", "At charge −1, the film doesn't go back once the defect is undone, but in r²SCAN stays 1.28 eV over where it began."], "note_on_the_runs": "A run of rough relaxations has up to four, with the time of all and the steps of the longest.", "run_times": ["rough r²SCAN relaxations of a search, in our DFT code, 13 runs (174 atoms): 53 to 381 s each on 8 vCPUs (AMD EPYC).", "relaxations with a learned potential, and not DFT (174 atoms): 6 s on one shared H100.", "rough r²SCAN relaxations of a search, in our DFT code, 42 runs (174 atoms): 233 to 2,521 s each on 4 vCPUs (AMD EPYC, AMD EPYC 9755, Intel Xeon).", "r²SCAN relaxation and single point, in our DFT code, 4 runs (174 atoms): 267 to 474 s each on 8 vCPUs (AMD EPYC, AMD EPYC 9755).", "single points in HSE06, DD-PBE0, HISS, with the search for lower states, in our DFT code, 2 runs (174 atoms): 40 to 51 s each on one H200.", "HSE06 relaxation and single point, in our DFT code, 2 runs (174 atoms): 23 to 34 s each on one H200.", "r²SCAN force constants by finite differences, in our DFT code, 3 runs (174 atoms): 244 to 373 s each on 8 vCPUs (AMD EPYC, AMD EPYC 9755).", "single points in HSE06, DD-PBE0, HISS, with the search for lower states, in our DFT code, 2 runs (174 atoms): 46 to 124 s each on one H100.", "HSE06 relaxation and single point, in our DFT code, 2 runs (174 atoms): 25 to 65 s each on one H100.", "the molecule O₂ in each method, in our DFT code (2 atoms): 58 s on one H200.", "the molecule H₂ in each method, in our DFT code (2 atoms): 136 s on one H200.", "r²SCAN relaxation and single point, in our DFT code (174 atoms): 18 s on one H200.", "single points in r²SCAN, HSE06, DD-PBE0, HISS, with the search for lower states, in our DFT code (174 atoms): 136 s on one H200.", "single points in HSE06, with the search for lower states, in our DFT code (174 atoms): 39 s on one H200."]}